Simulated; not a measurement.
{"formula": "NaNpVCl6", "space_group": "P-31c", "property": "magnetic ground state among collinear orders", "method": {"name": "r²SCAN+U (U = 1 eV on Np and 1 eV on V)", "program": "dft", "known_error": "On oxides and halides with a U in our tests, it told rightly whether a magnet has a net moment or is an antiferromagnet in 158 of 184, missed measured ordered moments by 0.3 μB on average, and gave an order to 10 of 11 that really have none."}, "notes": ["The moments are spins alone, and a site's is that within a sphere whose radius is about 0.4 of its atom's shortest bond.", "The values with spin–orbit coupling rest on a further run, with no atom moved and the spins started along c. All the others leave it out. A small change in an actinide's spin doesn't show that the coupling matters little.", "The moments on neptunium are the spins alone, without the orbital moment, which opposes the spin and is usually as large or larger. The real moments on neptunium, and their order, may be quite different, or they may vanish.", "In our tests on five chlorides and bromides, the gap in r²SCAN with a U was up to 1.5 eV too narrow."], "caution": "Some of these results are doubtful; see the notes after them.", "values": {"magnetic_order": "ferromagnetic", "kind_of_order_is_decided_in_this_method": false, "net_moment_μB_per_formula_unit": 7.0, "magnetisation_T": 0.34, "site_moments_μB": {"Np": 3.71, "V": 2.5}, "with_spin_orbit": {"sizes_of_spin_moments_μB": {"Np": 3.58, "V": 2.5}, "net_spin_moment_μB_per_formula_unit": 6.87}, "without_it_on_the_same_k_points": {"sizes_of_spin_moments_μB": {"Np": 3.71, "V": 2.5}, "net_spin_moment_μB_per_formula_unit": 7.0}, "list_of_orders": [{"order": "parallel spins", "energy_meV_per_magnetic_atom": 0}, {"order": "spins opposed in none of the Np–V pairs at 3.86 Å and half at 6.18 Å", "energy_meV_per_magnetic_atom": 0.1}, {"order": "spins opposed in none of the Np–V pairs at 3.86 Å and all at 6.18 Å", "energy_meV_per_magnetic_atom": 0.2}, {"order": "spins opposed in 1/3 of the Np–V pairs at 3.86 Å and none at 6.18 Å", "energy_meV_per_magnetic_atom": 1.1}, {"order": "spins opposed in all of the Np–V pairs at 3.86 Å and none at 6.18 Å", "energy_meV_per_magnetic_atom": 3.1}, {"order": "Np opposed to V (spins opposed in all of the Np–V pairs at 3.86 Å and all at 6.18 Å)", "energy_meV_per_magnetic_atom": 3.2}]}, "structure": {"cell": {"a": 6.692, "c": 12.358}, "sites": [["Na", "2b", 0, 0, 0], ["Np", "2c", "1/3", "2/3", 0.25], ["V", "2d", "2/3", "1/3", 0.25], ["Cl", "12i", 0.0284, 0.3643, 0.6298]], "relaxed_in": "r²SCAN+U (U = 1 eV on Np and 1 eV on V)", "starting_structure": "a calculated one from the Alexandria database"}, "ground_state": {"method": "r²SCAN+U", "program": "dft", "energy_above_hull_meV_per_atom": 50}, "notes_on_the_results": {"notes": ["By their coarse meshes of k-points, the list's energies can be several meV off.", "The magnetic order is undecided, since the lowest states are too close to rank with confidence. One of them has opposed spins and no net moment, and the values are for another.", "This is the lowest state found from 14 collinear starts. The list's distances and energies, per Np or V atom, are from rougher runs with fewer k-points, on the structure relaxed from parallel spins. In the rougher runs, an opposed order at +2.1 meV per Np or V atom has a gap in r²SCAN+U that is 0.05 eV wider than parallel spins'. The list leaves out further states, from +1.1 up.", "The electrons with a U may settle in several states, and this is the lowest that a search found in this cell."]}}